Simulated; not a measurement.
{"formula": "MgZn7Se8", "space_group": "F-43m", "property": "point defect", "of": {"defect": "Zn on Se's site", "site": ["Se", "16e", 0.6251, 0.6251, 0.6251]}, "method": {"name": "r²SCAN supercell at one k-point, searched from several starting structures in PBEsol, corrected for its size, and set against HSE06's band edges, with the energies of the states that are stable or nearly so from a larger supercell of 128 atoms", "program": "VASP 6.6.1, with our DFT code for the band edges and the permittivity, and pydefect 0.10.1 for the correction", "known_error": "This sort of defect wasn't checked systematically, but donors' levels deeper than 0.1 eV were 0.4 eV from measured ones on average, and anion vacancies' 0.6 eV; formation energies were 0.5 eV off for Schottky and Frenkel pairs, nearly all in halides, and a like calculation of neutral oxygen vacancies was 0.8 eV off; those tests had no larger supercell."}, "notes": ["Only the nearest neighbours are listed, so longer bonds may be left out. An element's sites are numbered in the order in which the structure lists them. HSE06 often makes so wide a gap too narrow, by a few tenths of an eV or, in the widest, by over 2 eV, so levels may lie further from one edge or both than is given, and one just inside the true gap may be missed. The edges' error also passes into the formation energies of charged states, and of those with a shallow or localised carrier.", "The remaining notes are on the crystal's structure and ground state.", "The gap in r²SCAN is typically 20 to 30% too narrow, by our tests."], "caution": "Some of these results are doubtful; see the notes after them.", "structure": {"cell": {"a": 11.402}, "sites": [["Mg", "4a", 0, 0, 0], ["Zn", "4b", 0.5, 0.5, 0.5], ["Zn", "24g", 0, 0.25, 0.25], ["Se", "16e", 0.128, 0.128, 0.128], ["Se", "16e", 0.6251, 0.6251, 0.6251]], "relaxed_in": "r²SCAN", "starting_structure": "an ordered model of a disordered alloy, made by putting other elements into a structure from the Materials Project or the Crystallography Open Database and relaxing it with the learned potential PET-OMat"}, "values": {"host_band_gap_eV": 2.49, "stable_charges": [2, 1, 0, -1], "transition_levels": [{"charges": "+2/+1", "above_valence_band_eV": 1.33, "below_conduction_band_eV": 1.16}, {"charges": "+1/0", "above_valence_band_eV": 1.59, "below_conduction_band_eV": 0.9}, {"charges": "0/-1", "above_valence_band_eV": 2.19, "below_conduction_band_eV": 0.3}], "formation_energy_with_fermi_level_at_valence_band_top_eV": {"+2": -0.07, "+1": 1.26, "0": 2.85, "-1": 5.05, "-2": 7.93}, "formation_energy_with_fermi_level_in_mid_gap_eV": 2.42, "growth_for_these_energies": {"favours_the_defect": "most", "chemical_potentials_from_elements_at_0_K_eV": {"Zn": 0.0, "Se": -1.7}, "in_equilibrium_with": ["the phases into which the crystal would decompose, in its place", "elemental Zn", "solid MgSe from the Materials Project"]}, "opposite_growth": {"chemical_potentials_from_elements_at_0_K_eV": {"Zn": -1.67, "Se": -0.03}, "in_equilibrium_with": ["the phases into which the crystal would decompose, in its place", "solid ZnSe from the Materials Project", "solid MgSe₂ from the Materials Project"], "adds_to_formation_energy_eV": 3.33}, "unpaired_electrons": {"+2": 0, "+1": 1, "0": 0, "-1": 1}, "capture_of_a_carrier": {"charge_before": 1, "captures": "hole", "zero_phonon_line_eV": 1.33, "relaxation_energy_eV": 0.5, "mean_phonon_energy_meV": 18, "huang_rhys_factor": null, "classical_barrier_to_nonradiative_capture_eV": 0.34, "emission_peak_if_radiative_eV": 0.83, "emission_width_at_300_K_eV": 0.39}}, "ground_state": {"method": "r²SCAN", "program": "our DFT code", "energy_above_hull_meV_per_atom": 9, "magnetic_order": "none"}, "notes_on_the_results": {"notes": ["Charges from +2 to −4 were calculated, in a supercell of 64 atoms whose images lie 11.4 Å apart. There, at one mean-value k-point, away from Γ, VASP relaxed 60 defect structures with PBEsol, and then, with r²SCAN, the best at each charge that the defect held. A relaxation stops, often at its first step in the second functional, once it is predicted to gain under 4 meV more in the first or 8 meV in the second, and that gain is counted. One that runs out of steps may have up to 50 meV left. The size correction (after Kumagai and Oba) uses a static permittivity of 9.1. Each of two sites of Se had its own search through the charges. The numbers here are for the site Se2, on which the defect costs least in r²SCAN, to within 0.05 eV, at a charge of 0.", "Aligned by the mean electrostatic potential, HSE06's valence-band top lies 0.33 eV below r²SCAN's, and its conduction-band bottom 0.20 eV above r²SCAN's, whose gap is 1.95 eV with the supercell's settings. Unless it is said below, a deep level stays put while those edges move, so its depth changes by that edge's shift.", "With r²SCAN, VASP also relaxed the states that are stable or nearly so in a larger supercell, of 128 atoms whose images lie 16.1 Å apart, and corrected them likewise. That changed their energies by +0.12 eV at +2, +0.08 eV at +1, +0.01 eV at 0, +0.11 eV at −1 and +0.23 eV at −2. The results include those changes, while the structures, the relaxation that follows a capture and any other state's energy are the first cell's. Counting from the valence-band top, the first cell alone gave (+2/+1) at 1.37 eV; (+1/0) at 1.66 eV; (0/−1) at 2.10 eV. A still larger cell might move the formation energy by up to as much again, either way.", "At a charge of −1, with one unpaired electron and 62% of the atoms' spin on three Zn, it has 4 Zn at 2.36 to 2.51 Å, where Se had 4 Zn at 2.47 Å, and lies 0.3 Å off the site, and one Zn atom has moved 1.0 Å off its site. At a charge of 0, it has 4 Zn at 2.35 to 2.77 Å, where Se had 4 Zn at 2.47 Å, and lies 0.3 Å off the site, and 2 Zn atoms have moved 0.7 Å off their sites. At a charge of +1, with one unpaired electron and 51% of the atoms' spin on two Zn, it has 3 Zn at 2.47 to 2.68 Å, where Se had 4 Zn at 2.47 Å (of which 1 Zn is now 3.05 Å away). At a charge of +2, it has 3 Zn at 2.68 to 2.71 Å and 1 Se at 3.26 Å, where Se had 4 Zn at 2.47 Å (of which 1 Zn is now 4.11 Å away), and lies 1.0 Å off the site.", "These energies put the crystal 9 meV per atom above its competing phases of other formulas, which is within the functional's error, so it is taken as level with them, which narrows the chemical potentials' range or fixes them.", "At a charge of +1 the defect can capture a hole from the valence-band top, which frees 1.33 eV. The atoms then move, by 10.8 amu^½ Å in mass-weighted distance, and give 0.50 eV to phonons, so the emission peaks at 0.83 eV. Of that relaxation, 0.09 eV is the correction for the cell's size, mostly for the ions' polarisation beyond it. The motion and its forces are only those within the cell. By the forces that set off that motion, the phonons' mean energy is 18 meV, and so the Huang–Rhys factor is 28. That makes the band 0.22 eV wide at half its height in the cold, and 0.39 eV at 300 K. The two states' parabolas cross 0.34 eV up, which is the classical barrier to capture without light. Any error in HSE06's gap passes into these energies. Stiff modes rule the phonons' mean energy, and far softer ones the atoms' motion, so that Huang–Rhys factor can't be trusted. In our tests in GaN, this method's emission peaks were 0.15 to 0.9 eV too low.", "The levels on the other site are only for information, and are from r²SCAN's energies in the first supercell, counted from HSE06's valence-band top. On Se1 it costs 0.17 eV more in mid-gap, and has (+2/+1) at 1.33 eV; (+1/0) at 1.62 eV; (0/−1) at 2.25 eV.", "With the Fermi level at the valence-band top, the formation energy is 11.37 eV at a charge of −3 and 14.94 eV at −4. By these runs those charges are never stable, and in a larger cell the defect may not keep them.", "With the Fermi level less than 0.03 eV above the valence-band top its energy is below zero, so it would form until it had pushed the Fermi level back."]}, "run_times": {"this_property": ["Our DFT code, r²SCAN single point (16 atoms, 3×3×3 k-mesh): 11 s on 4 vCPUs (AMD EPYC).", "Our DFT code, HSE06 single point with band energies (16 atoms, 3×3×3 k-mesh, bands at 1 k-point): 47 s on 16 vCPUs (AMD EPYC).", "Our DFT code, r²SCAN single point with band energies (16 atoms, 4×4×4 k-mesh, bands at 4 k-points): 15 s on 4 vCPUs (AMD EPYC).", "Our DFT code, r²SCAN DFPT Γ-point phonons, permittivity and Born charges with their ground state (16 atoms, 4×4×4 k-mesh, further k-points of its own for the field's response): 81 s on 16 vCPUs (AMD EPYC).", "pydefect, finite-size charge corrections, 63 runs: 1 to 3 s each on 4 vCPUs (AMD EPYC), summing to 2.5 min.", "Its runs, timed or not, include those on the perfect crystal, and any on an element, but not those behind its hull of competing phases."]}}